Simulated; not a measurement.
{"formula": "PrCd", "space_group": "Pm-3m", "property": "surface energy and work function", "of": {"face": "(1 1 1)", "terminations": ["Cd, with Pr at 1.12 Å beneath it as cut", "Pr, with Cd at 1.12 Å beneath it as cut"]}, "method": {"name": "r²SCAN on a slab", "program": "our DFT code", "known_error": "In our r²SCAN tests on four faces of Fe and Ni, work functions were 0.25 to 1.0 eV too low, and Fe's mean surface energy matched measurement; other magnets' are untested."}, "notes": ["The slab was started in the crystal's magnetic order, and no other was tried at the face.", "The surface stress is rough: in our test on one face of a metal, it went from 0.8 to 1.9 N/m with the mesh and the thickness.", "The cut breaks 23.1 Pr–Cd (3.35 Å) and 11.6 Pr–Pr (3.87 Å) bonds per nm², for the two new faces together.", "The slab's two sides differ, so its energy and stress are their means, and any pair of numbers is in the order of the terminations.", "The slab is bare and stoichiometric. A learned potential (PET-OMat) chose its cut and starting positions, from which r²SCAN relaxed it, with its middle held. A reconstruction may have been missed, and no other thickness was tried.", "The remaining notes are on the crystal's structure and ground state.", "Pr is calculated as trivalent, with its 4f electrons held in the core, so their moment and levels are left out. Its PAW file is pslibrary's, regenerated with an added f projector that was set by agreement with VASP."], "caution": "The crystal's structure or ground state is in some doubt; see the notes after the results.", "values": {"mean_surface_energy_J_per_m2": 0.99, "work_function_eV": [3.6, 2.48], "mean_tensile_surface_stress_averaged_over_directions_N_per_m": 0.6, "outer_atoms_move_out_from_slab_middle_A": [{"Cd": -0.32}, {"Pr": -0.15}]}, "structure": {"cell": {"a": 3.871}, "sites": [["Pr", "1a", 0, 0, 0], ["Cd", "1b", 0.5, 0.5, 0.5]], "relaxed_in": "r²SCAN", "starting_structure": "a measured one from the Crystallography Open Database", "slab": {"atoms": 14, "thickness_A": 15.6, "surface_cell": {"a": 5.47, "b": 5.47, "gamma": 60.0}}}, "ground_state": {"method": "r²SCAN", "program": "our DFT code", "energy_above_hull_meV_per_atom": 0, "magnetic_order_without_4f_moments": "ferromagnetic"}, "notes_on_the_results": {"notes": ["Another cut of this face gives 0.98 J/m².", "The remaining notes are on the crystal's structure and ground state.", "DFT often gives a metal weak moments, outside its 4f shells, that the real one lacks, so this one's may not be real. In the real crystal, ordered 4f spins can induce such weak moments, and set their order."]}, "run_times": {"this_property": ["The learned potential PET-OMat, first guess at the structure, which DFT may not use (2 atoms): 8 s on 4 vCPUs (AMD EPYC).", "The learned potential PET-OMat, screening and relaxations of candidate slabs, 3 runs (at most 96 atoms): from 20 s (1 face) to 30 s (8 faces) on 16 vCPUs, summing to 72 s.", "Our DFT code, r²SCAN relaxation in a fixed cell, 4 runs (spin-polarised, cell with vacuum, 4 steps): from 27 s (8 atoms, 100 k-points) to 2.2 min (28 atoms, 28 k-points) on 16 vCPUs (AMD EPYC), summing to 3.7 min.", "Our DFT code, r²SCAN single point, 3 runs (spin-polarised, cell with vacuum): from 40 s (12 atoms, 140 k-points) to 2.6 min (28 atoms, 60 k-points) on 16 vCPUs (AMD EPYC), summing to 4.2 min.", "Our DFT code, r²SCAN single point, 5 runs (spin-polarised): from 20 s (2 atoms, 3,332 k-points) to 1.9 min (4 atoms, 1,740 k-points) on 4 vCPUs (AMD EPYC), summing to 5.3 min.", "Together these used 2.8 vCPU-hours.", "These runs were for 4 cuts of its faces together."]}}